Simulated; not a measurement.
{"formula": "Ce3Au3Bi4", "space_group": "I-43d", "property": "electric field gradients and quadrupole couplings", "method": {"name": "r²SCAN+rVV10", "program": "dft", "known_error": "These runs use the DFT code's usual PAW data, as the ground state did."}, "notes": ["Spin–orbit coupling is left out, which can move the gradients at and beside Ce, Au and Bi. In our tests it moved some heavy elements' by next to nothing, and Bi's in Bi₂Se₃ by over half.", "The remaining notes are on the crystal's structure and ground state.", "r²SCAN leaves the 4f electron of trivalent Ce at the Fermi level, which can make an insulator a metal. A partly filled 4f shell has several states in r²SCAN, and a calculation can end in one that is up to 0.1 eV per atom above the lowest.", "The ground state leaves out spin–orbit coupling, which may narrow or close its gap.", "In our tests on intermetallic compounds and pnictides of trivalent Ce, HSE06 narrowed the gap in over a third, and widened it in most others. So the gap in r²SCAN+rVV10 can be too wide as well as too narrow.", "r²SCAN+rVV10 can choose the wrong magnetic order, or give one to a crystal that really has none."], "caution": "The crystal's structure or ground state is in some doubt; see the notes after the results.", "values": {"sites": {"Ce": {"Vzz_1e21_V_per_m2": null}, "Au": {"Vzz_1e21_V_per_m2": -2.46, "asymmetry": 0.15, "isotope": "197Au", "quadrupole_coupling_size_MHz": 32.6, "highest_NQR_line_MHz": 16.4}, "Bi": {"Vzz_1e21_V_per_m2": -47.4, "asymmetry": 0.0, "Vzz_axis": "along ⟨111⟩", "isotope": "209Bi", "quadrupole_coupling_size_MHz": 483, "highest_NQR_line_MHz": 80.5}}}, "structure": {"cell": {"a": 10.264}, "sites": [["Ce", "12a", 0.375, 0, 0.25], ["Au", "12b", 0.875, 0, 0.25], ["Bi", "16c", 0.0882, 0.0882, 0.0882]], "relaxed_in": "r²SCAN+rVV10", "starting_structure": "a calculated one from the Materials Project"}, "ground_state": {"method": "r²SCAN+rVV10", "program": "dft", "energy_above_hull_meV_per_atom": 0, "magnetic_order": "antiferromagnetic", "kind_of_order_is_decided_in_this_method": false}, "notes_on_the_results": {"notes": ["The gradients are for atoms at rest. Vzz is the tensor's principal value of largest size. A coupling is the size of eQVzz/h, for the isotope's tabulated quadrupole moment Q (Stone, IAEA, INDC(NDS)-0833, 2021, and for Bi arXiv:2503.19488).", "In 10²¹ V/m², Vzz comes out as +3.27 (asymmetry 0.09) at Ce. That isn't given as a value, since the f shell may be partly filled, and this calculation can't be relied on for which of its orbitals are filled.", "Among the atoms of Bi, Vzz lies along 4 different directions.", "By Löwdin's projections in the DFT code, Bi's p orbital along the axis of Vzz holds 1.33 electrons, and the two across it 1.16 each on average. These counts move charge from anions to cations, so they compare only between sites with like neighbours, and to about 0.03 electron. In our tests an imbalance of under 0.2 electron followed the gradient poorly.", "The gradient at Au is less sure than the known error says. Those of linear gold(I) were 11 to 38% too small, and those of square-planar gold(III) up to 1.9 mm/s off, most of all where the measured one is near zero.", "The gradients are those of the magnetic state, whose order, uneven filling of the orbitals or slight distortion can give a site a gradient or an asymmetry that the structure's symmetry forbids. Where it makes a site's atoms differ, the largest is given. Vzz runs from −47.4 to −45.5 at Bi. An NQR line leaves out the hyperfine field of that order, which would split it.", "The remaining notes are on the crystal's structure and ground state.", "The magnetic order is undecided, since the lowest states are too close to rank with confidence.", "The gap depends on the order: in r²SCAN+rVV10 and on the same k-points, another state, with a net moment of 1.0 μB per formula unit, has a gap that is 0.05 eV narrower.", "The magnetic order is in doubt, since the runs that ranked the orders may have filled the orbitals differently."]}, "run_times": {"this_property": ["r²SCAN+rVV10 single point with electric field gradients (20 atoms, 5×5×5 k-mesh, spin-polarised): 18 min on 4 vCPUs (Intel Xeon).", "r²SCAN+rVV10 single point (20 atoms, 5×5×5 k-mesh, spin-polarised): 45 min on 16 vCPUs (AMD EPYC).", "Together these used 13 vCPU-hours."]}}